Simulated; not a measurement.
{"formula": "K3NaPu2O9", "space_group": "P-3m1", "property": "magnetic ground state among collinear orders", "method": {"name": "r²SCAN", "program": "dft", "known_error": "On compounds of Ce, Yb and the actinides in our tests, it told rightly whether a magnet has a net moment or is an antiferromagnet in 29 of 41, and gave moments to 30 of 43 that have no magnetic order."}, "notes": ["The moments are spins alone, and a site's is that within a sphere whose radius is about 0.4 of its atom's shortest bond.", "A label such as O2 counts that element's sites, in the structure's order.", "The values with spin–orbit coupling rest on a further run, with no atom moved and the spins started along c. All the others leave it out. A small change in an actinide's spin doesn't show that the coupling matters little.", "A partly filled 5f shell has several states in r²SCAN, and a calculation can end in one that is up to 0.1 eV per atom above the lowest, with another gap and another ranking of the magnetic orders.", "The moments on plutonium are the spins alone, without the orbital moment, which opposes the spin and is usually as large or larger. The real moments on plutonium, and their order, may be quite different, or they may vanish.", "The fillings of the 5f orbitals in these states weren't compared, so some of the difference between them may not be a coupling of the spins.", "r²SCAN puts the filled 5f levels of plutonium too high and the empty ones too low, so the real gap may be much wider than r²SCAN's, as it was by 1.5 to 2 eV in our tests of three dioxides.", "With spin–orbit coupling a gap in r²SCAN is usually too narrow, so it needn't be nearer the real one than the gap without."], "caution": "Some of these results are doubtful; see the notes after them.", "values": {"magnetic_order": "antiferromagnetic", "kind_of_order_is_decided_in_this_method": true, "net_moment_μB_per_formula_unit": 0.0, "site_moments_μB": {"Pu": [1.19, -1.19], "O2": [0.09, -0.09]}, "with_spin_orbit": {"sizes_of_spin_moments_μB": {"Pu": 1.1}}, "without_it_on_the_same_k_points": {"sizes_of_spin_moments_μB": {"Pu": 1.19}}, "list_of_orders": [{"order": "the ground state's order (spins opposed in all of the Pu–Pu pairs at 4.21 Å and all at 6.06 Å)", "energy_meV_per_magnetic_atom": -29}, {"order": "spins opposed in all of the Pu–Pu pairs at 4.21 Å and none at 6.06 Å", "energy_meV_per_magnetic_atom": -29}, {"order": "spins opposed in 2/3 of the Pu–Pu pairs at 4.21 Å and 2/3 at 6.06 Å", "energy_meV_per_magnetic_atom": -19.5}, {"order": "spins opposed in 2/3 of the Pu–Pu pairs at 4.21 Å and 1/3 at 6.06 Å", "energy_meV_per_magnetic_atom": -19.4}, {"order": "parallel spins", "energy_meV_per_magnetic_atom": 0}]}, "structure": {"cell": {"a": 5.979, "c": 7.393}, "sites": [["K", "1a", 0, 0, 0], ["K", "2d", "1/3", "2/3", 0.35], ["Na", "1b", 0, 0, 0.5], ["Pu", "2d", "1/3", "2/3", 0.837], ["O", "3e", 0.5, 0, 0], ["O", "6i", 0.1819, 0.8181, 0.6896]], "relaxed_in": "r²SCAN", "starting_structure": "a calculated one from the Alexandria database"}, "ground_state": {"method": "r²SCAN", "program": "dft", "energy_above_hull_meV_per_atom": 47}, "notes_on_the_results": {"notes": ["By their coarse meshes of k-points, the list's energies can be several meV off.", "Spins are opposed in all of the Pu–Pu pairs at 4.21 Å and in none at 5.98 Å. The spins form alternating (001) layers, 2.4 to 5.0 Å apart. The pairs that O bridges at over 140° are Pu–O–Pu at 4.21 Å (180°), all opposed.", "This is the lowest state found from nine collinear starts. The list's distances and energies, per Pu, are from rougher runs with fewer k-points, on the structure relaxed from parallel spins. With the full k-points, and relaxed only where that promised a gain, this state lies 29 meV per Pu below parallel spins. Relaxing this order promised next to no gain, so its structure is the one to which the parallel start relaxed. The list leaves out further states, from −9.9 up."]}}